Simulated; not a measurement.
{"formula": "Cs3HIF", "space_group": "P2_1/m", "property": "spin–orbit splittings at the band edges", "method": {"name": "r²SCAN with spin–orbit coupling", "program": "dft", "known_error": "In our tests on 11 semiconductors with no atom heavier than tellurium, r²SCAN's split-off energies were typically 5% under the measured ones (in Carrier and Wei, arXiv:cond-mat/0403409), while its gaps are usually too narrow, and its spin splittings have had only one test against measurement (Sakano et al., arXiv:1205.3005)."}, "notes": ["The bands, and so the gap, were made self-consistent with spin–orbit coupling, with no atom moved.", "The crystal has an inversion, which with time reversal keeps every level twofold, so no band's spins are split.", "Coordinates of k are in the reciprocal axes of the conventional cell.", "The remaining notes are on the crystal's structure and ground state.", "The gap in r²SCAN+rVV10 is typically 20 to 30% too narrow, by our tests."], "structure": {"cell": {"a": 8.912, "b": 5.141, "c": 10.702, "beta": 113.12}, "sites": [["Cs", "2e", 0.0079, 0.25, 0.1869], ["Cs", "2e", 0.3978, 0.25, 0.1226], ["Cs", "2e", 0.6949, 0.25, 0.5466], ["H", "2e", 0.8221, 0.25, 0.8831], ["I", "2e", 0.2476, 0.25, 0.7169], ["F", "2e", 0.355, 0.25, 0.3628]], "relaxed_in": "r²SCAN+rVV10", "starting_structure": "a calculated one from the Alexandria database"}, "values": {"r²SCAN_gap_without_the_coupling_eV": 3.59, "r²SCAN_gap_with_the_coupling_eV": 3.58, "valence_top_at": "near k = (0, 0.33, 0.5)", "conduction_bottom_at": "near k = (0.25, 0, −0.21)", "valence_spin_splitting_meV": 0, "valence_spin_splitting_coefficient_α_eV_Å": 0, "conduction_spin_splitting_meV": 0, "conduction_spin_splitting_coefficient_α_eV_Å": 0}, "ground_state": {"method": "r²SCAN+rVV10", "program": "dft", "energy_above_hull_meV_per_atom": 38, "magnetic_order": "none"}, "notes_on_the_results": {"notes": ["Without the coupling, neither edge is a threefold level that lies clear of the other bands, so no split-off energy is given.", "The remaining notes are on the crystal's structure and ground state.", "Started from a learned potential's guess instead, DFT relaxes the crystal into another form, with space group P2_1/m and 36.59 Å³ per atom, which is 4 meV per atom lower."]}, "run_times": {"this_property": ["r²SCAN single point, 2 runs (12 atoms): 14 s (24 k-points) and 37 s (96 k-points) on 4 vCPUs (Intel Xeon).", "r²SCAN single point with band energies, 2 runs (12 atoms, 24 k-points): 12 s (bands at 59 k-points) and 12 s (bands at 44 k-points) on 16 vCPUs (Intel Xeon).", "r²SCAN single point with band energies (12 atoms, 24 k-points, bands at 10 k-points): 17 s on 4 vCPUs (Intel Xeon).", "r²SCAN+SOC single point with band energies (12 atoms, 24 k-points, with a search for the band edges over many further k-points): 18 s on 16 vCPUs (Intel Xeon).", "Together these used 16 vCPU-minutes."]}}